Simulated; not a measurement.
{"formula": "BaCoN3", "space_group": "Cmcm", "property": "magnetic ground state among collinear orders", "method": {"name": "r²SCAN", "program": "dft", "known_error": "On metals of V to Ni other than oxides and halides in our tests, it told rightly whether a magnet has a net moment or is an antiferromagnet in 82 of 96, made strong magnets' net moments 14% too large on average, and gave moments to 13 of 22 that have no magnetic order. Its competing phases and elements may have used any of our builds. Put on one zero, their energies agreed within 0.13 meV per atom in nine of ten, but about one magnetic run in fifty ended in another state."}, "notes": ["The moments are spins alone, and a site's is that within a sphere whose radius is about 0.4 of its atom's shortest bond.", "A label such as N1 counts that element's sites, in the structure's order.", "Plain r²SCAN's moments in the antiferromagnetic metals that we tested were about right where the measured ones are large, but 1 to 2 μB too high where those are about 2 μB or less. Plain r²SCAN also gives moments, small or large, to many metals that have no magnetic order."], "caution": "Some of these results are doubtful; see the notes after them.", "values": {"magnetic_order": "antiferromagnetic", "kind_of_order_is_decided_in_this_method": false, "net_moment_μB_per_formula_unit": 0.0, "site_moments_μB": {"Co": [1.41, -1.41], "N1": [0.36, -0.36], "N2": [0.04, -0.04]}, "list_of_orders": [{"order": "the ground state's order (spins opposed in none of the Co–Co pairs at 3.62 Å, none at 4.07 Å, half at 5.45 Å and all at 6.68 Å)", "energy_meV_per_magnetic_atom": -1.8}, {"order": "parallel spins", "energy_meV_per_magnetic_atom": 0}, {"order": "spins opposed in all of the Co–Co pairs at 3.62 Å, none at 4.07 Å, half at 5.45 Å and all at 6.68 Å", "energy_meV_per_magnetic_atom": 45}, {"order": "spins opposed in all of the Co–Co pairs at 3.62 Å, none at 4.07 Å, all at 5.45 Å and none at 6.68 Å", "energy_meV_per_magnetic_atom": 50}]}, "structure": {"cell": {"a": 4.074, "b": 12.722, "c": 5.754}, "sites": [["Ba", "4c", 0, 0.3825, 0.25], ["Co", "4c", 0, 0.0861, 0.25], ["N", "4a", 0, 0, 0], ["N", "8g", 0.1478, 0.6812, 0.25]], "relaxed_in": "r²SCAN", "starting_structure": "a calculated one from the Alexandria database"}, "ground_state": {"method": "r²SCAN", "program": "dft", "energy_above_hull_meV_per_atom": 19}, "notes_on_the_results": {"notes": ["By their coarse meshes of k-points, the list's energies can be several meV off.", "The crystal lies 19 meV per atom above another structure of this formula, one from Alexandria in space group C2/m.", "The magnetic order is undecided, since the lowest states are too close to rank with confidence. One of them has a net moment of 1.7 μB per formula unit, and the values are for another. Spins are parallel out to 4.07 Å, and opposed in half of the Co–Co pairs at 5.45 Å and in none at 5.75 Å. The spins form alternating (100) layers, 2.0 Å apart. The pairs that N bridges at over 140° are Co–N–Co at 3.62 Å (180°), all parallel.", "This is the lowest state found from 15 collinear starts. The list's distances and energies, per Co, are from rougher runs with fewer k-points, on the structure relaxed from parallel spins. With the full k-points, and relaxed only where that promised a gain, this state lies 2.5 meV per Co below parallel spins. Relaxing this order promised next to no gain, so its structure is the one to which the parallel start relaxed. The list leaves out further states, from +50 up.", "The ground state's bands, in r²SCAN, touch or overlap only slightly, and that functional can close a real gap."]}}